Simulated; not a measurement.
{"formula": "CdAlIO6", "space_group": "P-31c", "property": "phonon spectrum", "method": {"name": "harmonic phonons by finite displacements in r²SCAN", "program": "The DFT code for the forces and phonopy 4.13 for the interpolation, with our own scripts for the force constants and sums", "known_error": "In our tests of r²SCAN on insulators without moments, the highest optical frequency at Γ, without any longitudinal shift, was typically 1.3% from the measured one (91 crystals) and the entropy at 298 K 1.2% (62), with nine in ten within about 6 and 4%, but one soft polar mode was 30% too low."}, "notes": ["The force constants are from frozen waves at 4 distinct wavevectors, on a superlattice that is at least 10 Å across.", "The LO–TO splitting is from Born charges and ε∞ found by perturbation theory with r²SCAN.", "The sums over the modes are given whether or not the crystal survives to each temperature, and leave out anharmonicity and thermal expansion.", "An instability between the calculated wavevectors could be missed, as could a weak one to a uniform strain.", "The Debye temperature is that of a Debye spectrum with the same mean frequency, and can lie far from the usual one, which rests on the sound waves.", "The dispersion's lines are in the reciprocal axes of the conventional cell, and run from Γ up to the wave that doubles the primitive cell. A point with * is interpolated, which is least sure for the lowest branches, and can make a real mode imaginary. At ζ = 0 the longitudinal modes have their shift for that direction.", "The values leave out spin–orbit coupling.", "The remaining notes are on the crystal's structure and ground state.", "The gap in r²SCAN is typically 20 to 30% too narrow, by our tests."], "values": {"has_imaginary_modes": false, "highest_frequency_cm-1": 786, "optical_frequencies_at_gamma_cm-1": [75, 75, 107, 107, 131, 134, 134, 134, 164, 240, 240, 240, 245, 263, 263, 322, 332, 348, 348, 359, 359, 359, 374, 451, 451, 452, 452, 471, 471, 473, 473, 558, 558, 565, 565, 578, 590, 627, 630, 630, 632, 642, 642, 680, 713, 713, 721, 722, 722, 724, 786], "frequencies_at_zone_boundary_cm-1": {"A": [46, 46, 46, 46, 84, 84, 124, 124, 124, 124, 174, 174, 244, 244, 251, 251, 251, 251, 326, 326, 354, 354, 354, 354, 368, 368, 452, 452, 452, 452, 472, 472, 472, 472, 561, 561, 561, 561, 593, 593, 630, 630, 636, 636, 636, 636, 718, 718, 718, 718, 722, 722, 784, 784], "M": [72, 93, 97, 108, 114, 115, 122, 122, 137, 154, 174, 196, 216, 224, 264, 269, 274, 279, 293, 310, 315, 332, 355, 358, 369, 371, 401, 415, 440, 448, 502, 504, 518, 525, 535, 548, 568, 570, 613, 625, 644, 653, 655, 656, 664, 670, 673, 690, 725, 726, 727, 735, 744, 755], "L": [91, 91, 99, 99, 109, 109, 119, 119, 151, 151, 183, 183, 220, 220, 264, 264, 279, 279, 300, 300, 323, 323, 356, 356, 371, 371, 406, 406, 445, 445, 502, 502, 522, 522, 543, 543, 570, 570, 618, 618, 648, 648, 651, 651, 667, 667, 691, 691, 722, 722, 730, 730, 749, 749]}, "dispersion_cm-1": {"(ζ, 0, 0)": {"ζ = 0": [0, 0, 0, 75, 75, 107, 107, 131, 134, 134, 151, 164, 240, 240, 240, 245, 263, 263, 322, 332, 348, 359, 359, 359, 367, 374, 451, 452, 452, 454, 471, 471, 473, 487, 558, 565, 565, 578, 590, 627, 630, 630, 632, 635, 642, 680, 692, 713, 713, 721, 722, 724, 773, 786], "ζ = 1/4*": [55, 70, 80, 104, 105, 112, 122, 124, 129, 141, 161, 176, 212, 221, 248, 260, 267, 273, 304, 317, 334, 352, 357, 366, 383, 388, 415, 422, 439, 439, 493, 500, 500, 507, 548, 552, 575, 583, 592, 626, 639, 642, 646, 647, 650, 670, 683, 710, 718, 721, 723, 728, 762, 766], "ζ = 1/2": [72, 93, 97, 108, 114, 115, 122, 122, 137, 154, 174, 196, 216, 224, 264, 269, 274, 279, 293, 310, 315, 332, 355, 358, 369, 371, 401, 415, 440, 448, 502, 504, 518, 525, 535, 548, 568, 570, 613, 625, 644, 653, 655, 656, 664, 670, 673, 690, 725, 726, 727, 735, 744, 755]}, "(ζ, ζ, 0)": {"ζ = 0": [0, 0, 0, 75, 75, 107, 107, 131, 134, 134, 151, 164, 240, 240, 240, 245, 263, 263, 322, 332, 348, 359, 359, 359, 367, 374, 451, 452, 452, 454, 471, 471, 473, 487, 558, 565, 565, 578, 590, 627, 630, 630, 632, 635, 642, 680, 692, 713, 713, 721, 722, 724, 773, 786], "ζ = 1/3*": [92, 92, 104, 104, 117, 124, 139, 139, 162, 170, 171, 171, 225, 225, 226, 244, 271, 271, 298, 298, 321, 321, 370, 370, 389, 391, 412, 417, 420, 420, 511, 511, 527, 528, 528, 528, 564, 565, 623, 623, 642, 642, 659, 659, 673, 678, 678, 695, 722, 722, 731, 731, 743, 751], "ζ = 1/2": [72, 93, 97, 108, 114, 115, 122, 122, 137, 154, 174, 196, 216, 224, 264, 269, 274, 279, 293, 310, 315, 332, 355, 358, 369, 371, 401, 415, 440, 448, 502, 504, 518, 525, 535, 548, 568, 570, 613, 625, 644, 653, 655, 656, 664, 670, 673, 690, 725, 726, 727, 735, 744, 755]}, "(0, 0, ζ)": {"ζ = 0": [0, 0, 0, 75, 75, 107, 107, 131, 134, 134, 164, 176, 240, 240, 240, 248, 263, 263, 323, 332, 348, 348, 359, 359, 359, 374, 451, 451, 452, 452, 471, 471, 473, 473, 558, 558, 565, 565, 590, 596, 627, 630, 630, 632, 642, 642, 713, 713, 721, 722, 722, 724, 782, 786], "ζ = 1/4*": [23, 23, 44, 65, 65, 114, 114, 116, 132, 132, 169, 176, 241, 243, 243, 247, 259, 259, 324, 330, 350, 350, 358, 358, 362, 372, 451, 451, 452, 452, 471, 471, 473, 473, 559, 559, 564, 564, 591, 595, 628, 631, 632, 632, 640, 640, 715, 715, 721, 721, 721, 724, 783, 786], "ζ = 1/2": [46, 46, 46, 46, 84, 84, 124, 124, 124, 124, 174, 174, 244, 244, 251, 251, 251, 251, 326, 326, 354, 354, 354, 354, 368, 368, 452, 452, 452, 452, 472, 472, 472, 472, 561, 561, 561, 561, 593, 593, 630, 630, 636, 636, 636, 636, 718, 718, 718, 718, 722, 722, 784, 784]}}, "density_of_states": {"bin_width_cm-1": 40, "percent_of_modes": [0, 2, 9, 8, 3, 4, 6, 5, 5, 5, 6, 2, 6, 5, 4, 5, 10, 5, 9, 1]}, "mean_frequency_cm-1": 419, "mean_frequency_by_element_cm-1": {"Cd": 120, "Al": 422, "I": 284, "O": 490}, "debye_temperature_of_the_mean_frequency_K": 803, "widest_gap_cm-1": 17, "branch_groups": [{"branches": 30, "range_cm-1": [0, 454], "kinetic_energy_percent": {"O": 52, "Cd": 20, "I": 16, "Al": 12}}, {"branches": 24, "range_cm-1": [471, 786], "kinetic_energy_percent": {"O": 84, "Al": 10}}], "zero_point_energy_meV_per_atom": 77.8, "vibrational_free_energy_meV_per_atom": {"50 K": 78, "100 K": 76, "200 K": 69, "298 K": 55, "600 K": -21, "1000 K": -176}, "vibrational_entropy_J_per_K_mol_atoms": {"50 K": 1.1, "100 K": 4.0, "200 K": 10.5, "298 K": 16.7, "600 K": 30.9, "1000 K": 42.9}, "isochoric_heat_capacity_J_per_K_mol_atoms": {"50 K": 2.5, "100 K": 6.3, "200 K": 13.1, "298 K": 17.5, "600 K": 22.5, "1000 K": 24.0}, "isochoric_specific_heat_at_298_K_J_per_g_K": 0.435, "mean_on_site_force_constant_N_per_m": {"Cd": 115, "Al": 324, "I": 927, "O": 261}, "rms_displacement_along_one_axis_at_298_K_Å": {"Cd": 0.079, "Al": 0.069, "I": 0.057, "O": 0.078}, "rms_displacement_along_one_axis_at_0_K_Å": {"Cd": 0.037, "Al": 0.044, "I": 0.028, "O": 0.053}, "rms_displacement_by_axis_at_298_K_Å": {"Cd": {"c": 0.073, "perpendicular to c": 0.082}, "Al": {"c": 0.08, "perpendicular to c": 0.062}, "I": {"c": 0.064, "perpendicular to c": 0.053}, "O": {"c": 0.083, "perpendicular to c": 0.075}}}, "structure": {"cell": {"a": 5.004, "c": 9.73}, "sites": [["Cd", "2b", 0, 0, 0], ["Al", "2c", "1/3", "2/3", 0.25], ["I", "2d", "2/3", "1/3", 0.25], ["O", "12i", 0.0034, 0.3732, 0.643]], "relaxed_in": "r²SCAN", "starting_structure": "a calculated one from the Alexandria database"}, "ground_state": {"method": "r²SCAN", "program": "dft", "energy_above_hull_meV_per_atom": 0, "magnetic_order": "none"}, "notes_on_the_results": {"notes": ["The optical frequencies at Γ are without the shift of the longitudinal modes, which takes none above the highest.", "The zone's boundary is listed only where a wave doubles the cell. The softest mode there has 37% of its kinetic energy on I, 28% on O and 27% on Cd, and moves the atoms mostly perpendicular to c."]}, "run_times": {"this_property": ["r²SCAN single point (18 atoms, 96 k-points): 18 s on 4 vCPUs (Intel Xeon).", "r²SCAN single point, 47 runs: from 12 s (18 atoms, 96 k-points) to 51 s (36 atoms, 48 k-points) on 16 vCPUs, summing to 22 min.", "r²SCAN DFPT permittivity and Born charges with their ground state (18 atoms, 75 k-points, further k-points of its own for the field's response): 25 s on 16 vCPUs (Intel Xeon).", "phonopy, phonon spectrum and thermal properties from given force constants (18 atoms): 6 s on 4 vCPUs (AMD EPYC).", "phonopy, phonon density of states from given force constants (18 atoms): 3 s on 4 vCPUs (AMD EPYC).", "phonopy, phonon dispersion from given force constants (18 atoms): 1 s on 4 vCPUs (AMD EPYC).", "Together these used 5.9 vCPU-hours."]}}